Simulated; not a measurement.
{"formula": "MgGa2SnAs4", "space_group": "I-42m", "property": "point defect", "of": {"defect": "Mg vacancy"}, "method": {"name": "DD-RSH-CAM supercell at one k-point, with the atoms held where r²SCAN+rVV10 left them after a search in PBEsol, and corrected for its size", "program": "VASP 6.6.1, with our DFT code for the band gap and the permittivities, and pydefect 0.10.1 for the correction", "known_error": "This sort of defect wasn't checked systematically, but donors' levels deeper than 0.1 eV were 0.4 eV from measured ones on average, and anion vacancies' 0.2 eV."}, "notes": ["Charges from +4 to −2 were calculated, in a supercell of 48 atoms whose images lie 10.9 Å apart. There, at one mean-value k-point, away from Γ, VASP relaxed 26 defect structures with PBEsol, and then, with r²SCAN+rVV10, the best at each charge that the defect held. A relaxation stops, often at its first step in the second functional, once it is predicted to gain under 4 meV more in the first or 8 meV in the second, and that gain is counted. One that runs out of steps may have up to 50 meV left. The size correction (after Kumagai and Oba) uses a static permittivity of 13.2 to 13.4 by axis.", "VASP then ran DD-RSH-CAM on six of the defect's structures and on the perfect cell, with the atoms held. Those are the states that were stable in r²SCAN or might become so, and the hybrid hasn't tested any other charge. The valence-band top is the perfect cell's highest level, moved by r²SCAN's step from its k-point to the true top, and the gap of 1.3 eV is DD-RSH-CAM's by our DFT code. These values leave out spin–orbit coupling, which narrows the ground state's gap by 0.10 eV. DD-RSH-CAM's share of exact exchange falls from 100% at short range to 9% at long range, which is the inverse of the crystal's electronic permittivity, and is half way between at 0.4 Å.", "At a charge of 0 or above, the vacancy's holes can bond the anions around it in many ways. So further starting structures brought those anions together, or moved one towards the empty site. The most promising new structures, if any, were also relaxed in r²SCAN+rVV10, and count where it finds them clearly lower. A still lower one isn't ruled out.", "The remaining notes are on the crystal's structure and ground state.", "With spin–orbit coupling a gap in r²SCAN+rVV10 is usually too narrow, so it needn't be nearer the real one than the gap without."], "caution": "Some of these results are doubtful; see the notes after them.", "structure": {"cell": {"a": 5.819, "c": 11.735}, "sites": [["Mg", "2a", 0, 0, 0], ["Ga", "4d", 0, 0.5, 0.25], ["Sn", "2b", 0, 0, 0.5], ["As", "8i", 0.2471, 0.2471, 0.1333]], "relaxed_in": "r²SCAN+rVV10", "starting_structure": "a calculated one from the Alexandria database"}, "values": {"host_band_gap_eV": 1.32, "stable_charges": null, "transition_levels": [{"charges": "+2/-1", "above_valence_band_eV": null, "below_conduction_band_eV": null}, {"charges": "-1/-2", "above_valence_band_eV": 0.6, "below_conduction_band_eV": 0.71}]}, "ground_state": {"method": "r²SCAN+rVV10", "program": "our DFT code", "energy_above_hull_meV_per_atom": 24, "magnetic_order": "none"}, "notes_on_the_results": {"notes": ["The study in r²SCAN has these doubts. The closed shell at a charge of 0 came out unstable beside a stable open one, from whose structure it wasn't started. So a lower form or spin of it may have been missed, and its energy and levels aren't settled. That charge may be the lowest in mid-gap, so the energy there isn't settled. The hybrid ran only on its structures, so a level beside a charge of 0 isn't settled here either.", "As the Fermi level rises through the gap, the defect's charge seems to go from +2 to −1, then −2. (+2/−1) isn't settled, and came out 0.47 eV above the valence-band top and 0.84 eV below the conduction-band bottom. It takes more than one electron at once (negative U), and there the charge +1 lies 0.37 eV higher and 0 lies 0.37 eV higher. (−1/−2) lies 0.60 eV above the valence-band top and 0.71 eV below the conduction-band bottom.", "Counting from the valence-band top, the study from r²SCAN+rVV10's energies, in HSE06's gap of 1.2 eV, has (+2/−1) at 0.32 eV; (−1/−2) at 0.34 eV. That puts (+2/−1) 0.84 eV and (−1/−2) 0.83 eV below HSE06's conduction-band bottom. Not all of that study's levels are settled.", "At a charge of −2, its 4 nearest As (at first 2.57 Å away) move about 0.3 Å inwards. At a charge of −1, with one unpaired electron and 59% of the atoms' spin on two As, its 4 nearest As (at first 2.57 Å away) move about 0.25 Å inwards. At a charge of +2, one As atom nearby moves 2.3 Å, into the empty site, and then has 3 As at 2.51 to 2.61 Å.", "At a charge of +2 it has in effect become As on Mg's site beside a vacancy of As. No barrier to that change was calculated, so a plain vacancy may persist, with other levels. Only the nearest neighbours are listed, so longer bonds may be left out.", "The remaining notes are on the crystal's structure and ground state.", "At its size, the gap in r²SCAN+rVV10 is typically 20 to 40% too narrow, by our tests, and can be under half the real one."]}, "run_times": {"this_property": ["Our DFT code, r²SCAN DFPT permittivity and Born charges with their ground state (8 atoms, 147 k-points, further k-points of its own for the field's response): 46 s on 16 vCPUs (AMD EPYC).", "Our DFT code, RPA@r²SCAN dielectric matrix at one q-point with its ground state (8 atoms, 4 k-points, 829 empty bands, 150 eV screening cutoff): 29 s on 16 vCPUs (AMD EPYC).", "Our DFT code, DD-RSH-CAM single point (8 atoms, 75 k-points): 70 s on 16 vCPUs (Intel Xeon).", "Our DFT code, DD-RSH-CAM's screened stand-in single point with band energies (8 atoms, 75 k-points, bands at 1 k-point): 42 s on 16 vCPUs (Intel Xeon).", "Our DFT code, r²SCAN single point, 2 runs (8 atoms): 5 s (75 k-points) and 13 s (200 k-points) on 4 vCPUs (Intel Xeon).", "Our DFT code, r²SCAN single point with band energies, 3 runs (8 atoms): from 6 s (5×5×5 k-mesh, bands at 4 k-points) to 12 s (147 k-points, bands at 70 k-points) on 4 vCPUs, summing to 28 s.", "Our DFT code, HSE06 single point with band energies (8 atoms, 75 k-points, bands at 1 k-point): 58 s on 16 vCPUs (Intel Xeon).", "Our DFT code, r²SCAN DFPT Γ-point phonons, permittivity and Born charges with their ground state (8 atoms, 147 k-points, further k-points of its own for the field's response): 62 s on 16 vCPUs (AMD EPYC).", "pydefect, finite-size charge corrections, 31 runs: 2 to 3 s each on 4 vCPUs (Intel Xeon), summing to 75 s.", "Its runs, timed or not, include those on the perfect crystal, and the semilocal search for the defect's structures."]}}